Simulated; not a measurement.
{"step": "SiH2Cl2* → SiHCl2* + H*", "covered_by": "PF3*, 5 in the cell, or 3.7 a nm²", "face": "Mo₃Si(110)", "about": "Part of a network of reactions for the thermal atomic layer deposition of Mo3Si on itself. The slab was cut from the crystal at rev-vdW-DF2's lattice (a = 4.891 Å), and is 6.7 Å thick, with its lowest 44% of atoms held and Si outermost. In rev-vdW-DF2 it had the lowest surface energy of 15 endings of 5 low-index faces that aren't polar, each in its smallest cell, at chemical potentials midway between those of the film's equilibria with its two neighbouring solids. In rev-vdW-DF2's tests of this slab with Cl, CO and an adatom, a finer k-mesh than the energies' moved an energy of adsorption by up to 0.008 eV (0.5%), a wider cell (where the site was the same) by 0.005 eV (0.3%), and more held layers by 0.05 eV (3.1%), where the percentages are of those energies' mean size.", "method": "Plane-wave PAW DFT in our DFT code. rev-vdW-DF2 made the structures and vibrations, from starts that learned potentials proposed, and r²SCAN+rVV10, optB88-vdW and RPBE are single points on those structures. optB88-vdW is close kin to rev-vdW-DF2, so their agreement shows little. RPBE has no dispersion, so it binds large fragments too weakly, to the slab and to each other. A star marks what is adsorbed. Energies are electronic, with no zero-point energy unless they say so. PET-MAD ran with D3 dispersion. The slab is Mo48Si24, with its lowest 32 atoms held, in a cell of 1.35 nm² by 22.5 Å, with a dipole correction. Its k-mesh is 2×2 shifted for structures and 3×3 shifted for energies, which are extrapolated from a Gaussian smearing of 0.2 eV. Each energy had a search for lower electronic states. rev-vdW-DF2's also tested for a magnet, and the other methods have spin only where it found one. In a bond or a structure the slab's atoms are marked (s) and the layer's (l), and z is from the slab's highest atom under the layer alone. Atoms count as bonded within 1.22 times the sum of their covalent radii plus 0.1 Å, and hollows of different stacking aren't told apart. Wavenumbers are with the slab held still, so by the reduced mass the stretch of a bond to one of its atoms is too low, by up to about half where that atom is much the lighter. The layer is held still too, so the stretch of a heavy atom's bond to one of its light atoms can be several times too low. The layer's copies are spectators, and whatever the equation names is added to them. Every structure has that same count, which stay whole on the slab but are arranged anew, and its energy is taken against the layer alone, as its own search arranged it, which needn't be the lowest way. What is added can squeeze the spectators into the rest of a small cell, which can cost more than on a wide face at this coverage. Only a metal atom that is added, bare or in a complex, may bond to spectators, and not if one of its ligands is their like. Any other bond to one counts as another species, and so as another step. Whether such a layer would form, or last at a process's temperature, isn't tested here. Each reactant and product is at its lowest found, in a cell of its own with the whole layer. But SiH2Cl2* was sought by landing the free molecule, so a lower form may lie behind a barrier. A path may pass through such a form, and the values still count from the given one.", "the_layer_alone_in_rev-vdW-DF2": {"copies_by_their_bonds": {"P to 1 Mo": 5}}, "search": "The learned potential PET-MAD began 18 scans and 40 guesses with the bonds half made, tried tops in 64 further arrangements of the spectators, and refined the lowest. DFT tried 3 of its lowest paths, and a lower one may exist. Moves between sites, of the spectators too, are taken to be faster than the step.", "known_errors": ["Against 15 barriers of small molecules on Ru, Rh, Ir and NiAl, derived from measurements (three are those of functionals that match molecular beams, one of them RPBE), the mean absolute error was 0.41 eV (46% of the mean size) in rev-vdW-DF2, 0.50 (55%) in r²SCAN+rVV10, 0.35 (39%) in optB88-vdW and 0.16 (18%) in RPBE. On average rev-vdW-DF2 put the 7 from the gas 0.56 eV (77%) too low, the 5 splittings on the surface 0.29 eV (31%) too low and the 3 recombinations 0.28 eV (22%) too high. In rev-vdW-DF2, 29 differences between them of over 0.2 eV (0.87 on average) were 58% off, and 86% had the right sign. So rev-vdW-DF2 missed our pass mark (0.2 eV and 25%, with differences under 50% off and 85% right in sign). RPBE met it. Trends between faces are barely tested. No measured case had a halogen, a precursor or a large ligand, or was on Mo or a silicide.", "That check is of clean faces. Among spectators only two values were checked, water's binding among O on Ru and CO's barrier to burning among O on Rh (with 0.44 of a layer, against the measured 0.5), and the mean absolute error was 0.18 eV (20% of the mean size) in rev-vdW-DF2, 0.33 (37%) in r²SCAN+rVV10, 0.18 (21%) in optB88-vdW and 0.27 (30%) in RPBE. These are too few for a pass.", "A lower arrangement may exist. A fragment that is no step's reactant has seldom had such a start.", "Of 161 random states and tops on covered faces, a search twice as long from another seed found one lower by over 0.1 eV for 29 (18%), by 1.12 eV at most, and only a higher one for 25. It found one for 1 of the 2 that had none.", "In 14 random cases with no spin in the narrower cells, VASP's r²SCAN+rVV10 gave the saddles' heights over their two ends within 0.008 eV of this program's on average (1.0% of their mean size), and 0.04 eV at worst."], "outcome": "The top is a saddle that was converged on DFT's forces, with a negative curvature along its mode. DFT relaxations from its two sides gave the structures before and after it. Those could stop at 0.05 eV/Å, so either may be a shelf and no true minimum.", "top_above_the_reactants_eV": {"covered": {"rev-vdW-DF2": 0.12, "r²SCAN+rVV10": 0.15, "optB88-vdW": 0.13, "RPBE": 0.11, "range": "0.04 eV, 31% of their mean size (0.03 eV without RPBE)"}, "clean": {"rev-vdW-DF2": 0.15, "r²SCAN+rVV10": 0.19, "optB88-vdW": 0.15, "RPBE": 0.14}}, "top_above_the_free_molecule_eV": {"covered": {"rev-vdW-DF2": -0.62, "r²SCAN+rVV10": -0.74, "optB88-vdW": -0.55, "RPBE": 0.69, "range": "1.43 eV, 220% of their mean size (0.19 eV without RPBE)", "signs": "differ, but only by RPBE's"}, "clean": {"rev-vdW-DF2": -1.41, "r²SCAN+rVV10": -1.48, "optB88-vdW": -1.29, "RPBE": -0.62}}, "top_above_the_products_eV": {"covered": {"rev-vdW-DF2": 0.37, "r²SCAN+rVV10": 0.33, "optB88-vdW": 0.36, "RPBE": 0.31, "range": "0.06 eV, 18% of their mean size (0.04 eV without RPBE)"}, "clean": {"rev-vdW-DF2": -0.06, "r²SCAN+rVV10": -0.09, "optB88-vdW": -0.07, "RPBE": -0.09}}, "reaction_energy_eV": {"covered": {"rev-vdW-DF2": -0.24, "r²SCAN+rVV10": -0.18, "optB88-vdW": -0.23, "RPBE": -0.19, "range": "0.06 eV, 29% of their mean size (0.06 eV without RPBE)", "signs": "agree"}, "clean": {"rev-vdW-DF2": 0.22, "r²SCAN+rVV10": 0.29, "optB88-vdW": 0.22, "RPBE": 0.24}}, "rise_of_the_top_from_the_clean_face_eV": {"rev-vdW-DF2": 0.79, "r²SCAN+rVV10": 0.74, "optB88-vdW": 0.74, "RPBE": 1.31, "range": "0.57 eV, 64% of their mean size (0.05 eV without RPBE)", "signs": "agree"}, "entrance": "PET-MAD pressed the molecule through the layer onto the slab and lifted it off in several ways, and DFT relaxed only the highest point of the lowest one or two, with the height of its centre held and springs that keep its bonds from stretching far, which can raise it. A point whose layer then moved by over 0.8 Å is passed over, so the easiest way in may be lower. It lay 4.7 Å from the slab, and at -0.14 eV against the free molecule in rev-vdW-DF2. So no clear barrier over the gas was seen, but the potential may hide one further in.", "rates": {"about": "By transition-state theory, at kT/h over the highest in free energy of the top and the two sides, with no tunnelling, diffusion or count of equivalent paths. Where two fragments meet, a constant is per site, and is to be multiplied by both coverages. The adsorbate's atoms vibrate harmonically on a rigid slab, with imaginary modes and those under 50 cm⁻¹ raised to that, which understates the entropy of what is loosely bound. They leave out the layer's own vibrations and the entropy of its arrangements.", "°C": [200, 300, 400], "forward": {"rev-vdW-DF2_zero_point_change_to_the_top_eV": -0.06, "rev-vdW-DF2_prefactor_over_the_top_at_300_°C_per_s": "1.1e+13", "log10_rate_constant_per_s": {"rev-vdW-DF2": [12.3, 12.5, 12.7], "r²SCAN+rVV10": [12.0, 12.3, 12.4], "optB88-vdW": [12.3, 12.5, 12.6], "RPBE": [12.4, 12.6, 12.7], "range": [0.4, 0.3, 0.3], "range_without_RPBE": [0.3, 0.2, 0.3]}}, "backward": {"rev-vdW-DF2_zero_point_change_to_the_top_eV": 0.01, "rev-vdW-DF2_prefactor_over_the_top_at_300_°C_per_s": "3.1e+12", "log10_rate_constant_per_s": {"rev-vdW-DF2": [8.5, 9.2, 9.7], "r²SCAN+rVV10": [8.9, 9.5, 10.0], "optB88-vdW": [8.6, 9.3, 9.8], "RPBE": [9.2, 9.8, 10.2], "range": [0.7, 0.6, 0.5], "range_without_RPBE": [0.4, 0.3, 0.3]}}, "from_the_gas": {"about": "Of an ideal gas that is trapped at every collision, and then either leaves or takes this step, on 15 sites a nm². It assumes a free way to where the path begins, which may be a ready hole in the layer, so the real chance may be orders of magnitude lower.", "collisions_per_site_and_s_at_10_Pa": [8000.0, 7300.0, 6700.0], "log10_chance_per_collision_if_the_way_in_is_free": {"rev-vdW-DF2": [0.0, 0.0, -0.1], "r²SCAN+rVV10": [0.0, 0.0, 0.0], "optB88-vdW": [0.0, -0.1, -0.3], "RPBE": [-11.7, -10.3, -9.4], "range": [11.7, 10.3, 9.4], "range_without_RPBE": [0.0, 0.1, 0.3]}}}, "in_rev-vdW-DF2": {"apart": {"SiH2Cl2*": "Si to 2 Mo and 2 Si; H to 1 Mo (×2)", "SiHCl2*": "Si to 3 Mo and 1 Si; H to 1 Mo", "H*": "H to 1 Mo"}, "along_the_path": {"before": {"eV_against_the_top_on_the_structures_mesh": -0.12, "parting_Si2–H3_Å": 1.7, "bonded": "Si to 2 Mo and 2 Si; H to 1 Mo (×2)"}, "top": {"eV_against_the_top_on_the_structures_mesh": 0.0, "parting_Si2–H3_Å": 2.21, "bonded": "Si to 2 Mo and 2 Si; H to 1 Mo (×2)"}, "after": {"eV_against_the_top_on_the_structures_mesh": -0.06, "parting_Si2–H3_Å": 2.67, "bonded": "Si to 2 Mo and 2 Si; H to 1 Mo and 1 Si; H to 1 Mo"}}, "at_the_top": {"bonds_to_the_slab_Å": {"Si2–Mo(s)": [2.51, 2.72], "Si2–Si(s)": [2.75, 2.75], "H3–Mo(s)": [1.78], "H4–Mo(s)": [1.82]}, "own_bonds_Å": {"Cl1–Si2": 2.11, "Si2–H4": 1.69, "Si2–Cl5": 2.1}, "bader_charge_e": -0.49, "bader_charges_e": {"Cl1": -0.7, "Si2": 1.68, "H3": -0.26, "H4": -0.52, "Cl5": -0.68}, "work_function_eV": {"the_layer_alone": 5.36, "with_it": 5.43}, "wavenumbers_cm-1": "535i 55 112 123 132 140 231 258 466 487 570 682 1211 1521 1631", "to_the_nearest_spectators_Å": ["Cl5–F(l) 2.85", "Cl1–F(l) 2.95", "H3–F(l) 2.99"], "structure_Å": "Cl1 0.00 0.00 3.03; Si2 -0.57 -1.53 1.70; H3 1.57 -1.77 1.20; H4 -2.21 -1.37 1.38; Cl5 -1.11 -2.98 3.12; Mo(s) -2.26 -1.64 -0.42; Mo(s) 0.82 -1.46 -0.39; Si(s) -0.69 -3.67 -0.03; Si(s) -0.74 0.59 -0.04; F(l) 1.62 -3.80 2.97; F(l) -2.92 0.43 2.94; F(l) 4.08 -0.47 2.19"}}, "notes": ["Where a top lies below the reactants or the products, the barrier is only the rise to the higher of those.", "In RPBE the reactant lies above the free molecule at this structure, so barriers and rates from that state mean little there."], "doubts": ["Some of these results are doubtful; see the notes after them."], "notes_on_the_results": {"doubts": ["In rev-vdW-DF2 3 of 7 starts of SiH2Cl2* didn't stay as they were. The lowest of those became SiHCl2* + H*, 0.08 eV above the given state, which may be short-lived.", "In rev-vdW-DF2 2 of 3 starts of SiH2Cl2* on the clean face didn't stay as they were. The lowest of those became SiHCl2* + H*, 0.31 eV above the given state, which may be short-lived."]}, "run_times": ["a search for a fragment's layers with the learned potential PET-MAD (120 atoms): 2,661 s on 16 vCPUs (AMD EPYC).", "anneals by molecular dynamics, and relaxations with a learned potential, and not DFT (92 atoms): 115 s on one shared H100.", "relaxations with a learned potential, and not DFT (92 atoms): 2 s on one shared H100.", "rev-vdW-DF2 relaxation of a slab in our DFT code, 5 runs (92 atoms): 112 to 126 s each on 16 vCPUs (AMD EPYC, Intel Xeon).", "rev-vdW-DF2 single point on a slab in our DFT code, with a search for lower electronic states, 3 runs (92 to 97 atoms): 21 to 436 s each on 16 vCPUs (AMD EPYC).", "a search for a fragment's poses with the learned potential PET-MAD (77 atoms): 263 s on 16 vCPUs (AMD EPYC).", "a search for a step's saddles with the learned potential PET-MAD, 2 runs (77 to 97 atoms): 281 to 1,293 s each on 16 vCPUs (AMD EPYC, Intel Xeon).", "a search for a fragment's poses among spectators with the learned potential PET-MAD (97 atoms): 1,148 s on 16 vCPUs (Intel Xeon).", "rev-vdW-DF2 search for a saddle and its ends in our DFT code, with the learned potential PET-MAD choosing the steps (97 atoms): 647 s on 16 vCPUs (Intel Xeon).", "r²SCAN+rVV10 single point on a slab in our DFT code, with a search for lower electronic states, 2 runs (92 to 97 atoms): 239 to 402 s each on 16 vCPUs (AMD EPYC, Intel Xeon).", "optB88-vdW single point on a slab in our DFT code, with a search for lower electronic states, 2 runs (92 to 97 atoms): 75 to 122 s each on 16 vCPUs (AMD EPYC, Intel Xeon).", "RPBE single point on a slab in our DFT code, with a search for lower electronic states, 2 runs (92 to 97 atoms): 72 to 88 s each on 16 vCPUs (AMD EPYC, Intel Xeon).", "rev-vdW-DF2 force constants of an adsorbate by finite differences in our DFT code (97 atoms): 492 s on 16 vCPUs (AMD EPYC)."]}